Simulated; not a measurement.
{"formula": "Ba2ThF8", "space_group": "I4/mmm", "property": "refractive index and optical absorption", "method": {"name": "r²SCAN by independent particles, moved to HSE06's gap, without excitons, local fields, phonons or spin–orbit coupling", "program": "dft", "known_error": "In our tests on 54 crystals with direct gaps over 1.2 eV, it missed the refractive index measured below the gap by 3% on average, while Abbe numbers were about a quarter too high, and absorption near the edge was often only half the measured."}, "notes": ["The onsets rest on HSE06's gap, which is too narrow in such halides, and leave out excitons, which lower a real edge and so take back part of that error. In our tests on five, that gap lay from 1.5 eV under the measured edge of absorption to 0.3 above it.", "The remaining notes are on the crystal's structure and ground state.", "The gap of a halide in r²SCAN is typically 25 to 35% too narrow, by our tests."], "structure": {"cell": {"a": 6.309, "c": 11.361}, "sites": [["Ba", "4d", 0, 0.5, 0.25], ["Th", "2a", 0, 0, 0], ["F", "16m", 0.2109, 0.2109, 0.1224]], "relaxed_in": "r²SCAN", "starting_structure": "a calculated one, made by putting other elements into a structure from the Materials Project or the Crystallography Open Database and relaxing it with the learned potential PET-OMat"}, "values": {"refractive_index_at_long_wavelengths": 1.46, "electronic_permittivity": 2.14, "refractive_index_at_589_nm": 1.47, "birefringence_at_long_wavelengths": 0.0, "birefringence_at_589_nm": 0.0, "abbe_number": 87, "onset_of_direct_absorption_at_1_per_μm_eV": 9.21, "onset_above_band_gap_eV": 0.38, "onset_of_direct_absorption_at_10_per_μm_eV": 9.36, "direct_absorption_at_589_nm_per_μm": 0, "efficiency_of_an_ideal_solar_cell_0.5_μm_thick_by_direct_absorption_percent": 0.0}, "ground_state": {"method": "r²SCAN", "program": "dft", "energy_above_hull_meV_per_atom": 44, "magnetic_order": "none"}, "notes_on_the_results": {"notes": ["Every transition is moved up by 1.29 eV, which makes the least direct gap 8.83 eV, as in HSE06. That is also its band gap.", "The transition across r²SCAN's least direct gap, at Γ, is forbidden or nearly so: its Kane energy 2|p|²/m is under 0.01 eV. The first transition at that point whose mean Kane energy is 1 eV or more lies 0.30 eV higher.", "Direct absorption that is under 1 per μm, but can still matter in a thick piece, begins at the least direct gap of 8.83 eV.", "Some polarisation reaches 1 per μm at 9.15 eV, and at 9.27 eV all of them do, a spread of 0.13 eV. By axis, it is first reached at 9.27 eV across c and 9.15 eV along c.", "Up to 16 eV, the mean ε₂, smoothed by 0.1 eV, has peaks of 1.8 at 9.6 eV, 2.0 at 11.1 eV, 3.6 at 12.3 eV and 2.1 at 15.1 eV."]}, "run_times": {"this_property": ["HSE06 single point with band energies (11 atoms, 3×3×3 k-mesh, bands at 7 k-points): 11 s on 16 vCPUs (AMD EPYC).", "r²SCAN single point with independent-particle optics (11 atoms, 75 k-points, 120 bands, k·p interpolation between the k-points): 81 s on 4 vCPUs (Intel Xeon).", "r²SCAN single point with independent-particle optics (11 atoms, 75 k-points, 1 k-point for the optics, 57 empty bands): 9 s on 4 vCPUs (AMD EPYC).", "Together these used 8.9 vCPU-minutes."]}}